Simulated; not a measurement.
{"formula": "Sc6PTe3Se2", "space_group": "C2/m", "property": "optical response and colour of a metal", "method": {"name": "r²SCAN", "program": "dft", "known_error": "In our tests on 21 metals, its reflectance near 633 nm missed the measured one by 4 percentage points in the median, but by 19 to 28 in copper, TiN and AuAl₂, and in an earlier test by 38 in VN."}, "notes": ["The spectrum is that of independent particles, without local fields or spin–orbit coupling. The free electrons' damping isn't calculated, but taken as 0.1 eV. The transitions between bands are smeared by 0.1 eV, and their lifetimes, which would smooth peaks and dips, are left out.", "A reflectance is a flat surface's at normal incidence, and the colour is that of its mirror reflection in daylight. They and ε are means over polarisations. The film is free-standing and has that mean ε, and the sunlight is AM1.5G. The sphere is far smaller than the wavelength, and a value for a range is a mean over photon energy. The dip is the lowest clear local minimum from 390 to 750 nm, and its place is only rough.", "The lowest plasmon is taken as the first energy at which ε₁ rises through zero with an ε₂ under 2, or under 5 if that zero is sharp. The strongest peak of energy loss can lie far higher. Over 8 eV ε₁ often grazes zero, so the plasmon can be many eV wide, and another zero could have counted. Its energy hasn't been tested against measurement."], "values": {"unscreened_plasma_energy_of_free_electrons_eV": 2.15, "least_unscreened_plasma_energy_over_polarisations_eV": 1.38, "polarisation_of_plasmon_and_onset": "in the direction in which the crystal conducts best", "lowest_plasmon_eV": 17.36, "interband_onset_eV": null, "reflectance_percent": {"450 nm": 25, "550 nm": 25, "633 nm": 33, "650 nm": 35}, "permittivity_at_633_nm": {"ε1": 1.1, "ε2": 7.0}, "dip_in_reflectance": {"wavelength_nm": 480, "reflectance_percent": 24}, "interband_ε2": {"0.5 eV": 34, "0.75 eV": 20, "1 eV": 17, "1.25 eV": 13, "1.5 eV": 14, "2 eV": 6.5, "3 eV": 6.0, "5 eV": 8.5}, "colour_CIELAB": {"L*": 58, "a*": 6, "b*": 2, "C*": 7}, "sunlight_absorbed_by_an_opaque_piece_percent": 59, "daylight_through_a_10_nm_film_percent": 57, "width_of_hyperbolic_range_eV": 0.0, "absorption_of_a_small_sphere_in_water_um2_per_um3": {"400 to 700 nm": 16, "700 to 1350 nm": 10}, "mean_interband_ε2_from_800_to_2500_nm": 18}, "structure": {"cell": {"a": 6.878, "b": 11.934, "c": 6.998, "beta": 109.08}, "sites": [["Sc", "4i", 0.2371, 0, 0.7867], ["Sc", "8j", 0.2237, 0.1545, 0.2094], ["P", "2a", 0, 0, 0], ["Te", "2d", 0, 0.5, 0.5], ["Te", "4h", 0, 0.1721, 0.5], ["Se", "4g", 0, 0.3342, 0]], "relaxed_in": "r²SCAN", "starting_structure": "a calculated one from the Alexandria database"}, "ground_state": {"method": "r²SCAN", "program": "dft", "energy_above_hull_meV_per_atom": 20, "magnetic_order": "none"}, "notes_on_the_results": {"notes": ["The free electrons' plasma energy is 2.15 eV (2.5 at 8° from a, 2.4 along b and 1.4 nearly perpendicular to the ab plane). The plasmon is given for light polarised in the direction in which the crystal conducts best. That polarisation's ε₁ first rises through zero at 1.60 eV, but with an ε₂ of 8.1 that is too damped to count as a plasmon. The lowest zero that is sharp, or has little loss, is the plasmon at 17.36 eV.", "Up to 8 eV, the mean ε₂ of the transitions between bands has a local peak of 10 at 4.2 eV. For light polarised in the direction in which the crystal conducts best, the ε₂ of the transitions between bands is already over 1 at 0.3 eV, the lowest energy that is looked at, so no onset is given. A clear window, in which it stays under 1 just above the plasmon, is looked for only where the plasmon lies under 5 eV.", "At 633 nm, by axis, ε is −0.17 + 9.2i along c, 1.7 + 5.8i along b and 1.7 + 6.0i perpendicular to the bc plane. Depending on the polarisation, the reflectance runs from 28 to 41%, a contrast of 13 points.", "Between 0.5 and 5 eV, a small sphere of it in water absorbs with its most prominent peak at 1.98 eV, where its cross-section for each volume is 20 μm² per μm³ and ε is 0.22 + 8.9i for the polarisation that absorbs most. By 5 eV that cross-section has risen further, to 42. The sphere's plasmon needs ε₁ near −3.5 and a small ε₂.", "From 0.34 eV to 1.97 eV, ε₁ is negative for one polarisation and positive for another, and that is the widest of several such stretches. But to count as hyperbolic it has to be larger in size than ε₂ in both, and no such range is 0.05 eV wide. Within that stretch it comes nearest at 1.12 eV, where ε is −10 + 14i along a and 23 + 11i perpendicular to the ab plane."]}, "run_times": {"this_property": ["r²SCAN single point with independent-particle optics (12 atoms, 240 k-points, 120-point k-mesh for the optics, 183 bands, k·p interpolation between the k-points): 61 s on 16 vCPUs (AMD EPYC)."]}}